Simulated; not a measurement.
{"material": "amorphous SiO₂/largely crystalline HfO₂ with an oxide layer of 75% Ta and 25% Pm", "family": "dipole layers between amorphous silica and largely crystalline hafnia", "design": {"dopant": "Pm", "codopant": "Ta", "share": 75}, "added_cations_1e14_per_cm2": {"Pm": 1.81, "Ta": 5.44}, "method": "Learned potentials made this structure. NEP89 quenched the two films, and PET-MAD relaxed them, and then, with every mass set to 25 u, melted the middle of the stack at 5000 K, held it at 3200 K for 4.5 ps, cooled it to 1400 K in 9 ps and then to 100 K, and relaxed it. r²SCAN in our DFT code at 500 eV (PAW, Γ point, dipole correction) then relaxed it for up to 12 steps, towards 0.12 eV/Å. Atoms tagged 0 stayed where the potentials put them, and those tagged 2 moved as one body. The undoped stacks' and crystalline oxides' values were calculated beforehand in our DFT code, with the same PAW files. A threshold shift is the vacuum step of a blank, which is the same stack with a layer of HfO₂, less this stack's. The learned potential is poor for open 4f shells, so it melted La in place of Pm, and only the DFT relaxation tells the two apart. There Pm is trivalent, with its 4f electrons held in the core, so their levels are left out of the gap.", "check_against_measurements": "This method missed its check: for six elements, differences between mean shifts were 0.32 V off, where 0.25 was allowed and predicting no change gives 0.44. That supports a large change's direction, and not its size. The other quantities are unchecked. No measured shift was compared for Pm.", "limits": "There is no silicon channel, gate metal or fixed charge, and the layer was put at the interface by hand. The potentials have no explicit long-range electrostatics. PET-MAD's energies favour large dipoles more than r²SCAN's do, so it probably exaggerates differences between layers. The slab's free faces can set its gap. The melt's height is fixed by an assumed volume for each oxide, which the added thickness mostly repeats.", "note": "This is one small glass. Its step scatters from glass to glass by 0.6 to 1.2 V, depending on the layer, so only the mean of many is a prediction. A state's shares are as our DFT code divides it among the atoms, and another division would give other shares.", "caution": "Some of these results are doubtful; see the notes after them.", "zero_of_the_shifts": "The blank only adds HfO₂ to HfO₂, which should shift nothing, yet its vacuum step lies 0.26 ± 0.05 V from that of the stack with no layer, for an unknown cause. So the zero of these shifts is unsure by about that much, and those from the blank were mostly more negative than the measured ones. This layer's mean shift is negative from the blank and positive from the stack with no layer, so the calculation doesn't show which way it moves a threshold.", "threshold_shift_of_all_cells_V": {"mean": -0.23, "standard_error": 0.068, "cells": 128, "mean_from_the_stack_with_no_layer": 0.035}, "r2SCAN": {"vacuum_step_hafnia_less_silica_eV": -1.28, "slab_gap_eV": 3.999, "highest_filled_state_shares": {"O": 0.96, "Si": 0.0, "Hf": 0.04, "Pm": 0.0, "Ta": 0.0}, "lowest_empty_state_shares": {"O": 0.36, "Si": 0.0, "Hf": 0.11, "Pm": 0.01, "Ta": 0.52}, "threshold_shift_V": -0.011, "largest_force_left_eV_per_angstrom": 0.107, "dopants": {"Pm": {"effective_coordination_number": 5.78, "oxygen_bond_angstrom": 2.41, "share_of_its_oxygens_on_Si": 0.27, "share_of_its_oxygens_on_Hf": 0.36}, "Ta": {"effective_coordination_number": 5.13, "oxygen_bond_angstrom": 1.943, "share_of_its_oxygens_on_Si": 0.32, "share_of_its_oxygens_on_Hf": 0.57}}, "Si_O_Si_bridges": 43, "oxygens_on_one_Si": 10, "O_O_bonds": 0}, "structure_from_the_learned_potentials": {"cell_angstrom": [10.5, 10.5, 30.0], "elements": "O Si O Si O O O Si Si Si Si O O O O O O O Si O O O O O O O O Si Si O O O Si Si Si Si O O O O O Si O Si Si O O Si O O O Si Si Si O O Si O O O O O O O O O O Si Si O O Si O O O Hf Hf O O O O Hf Hf O O Hf O O O Hf Hf O Hf O O O O O O Hf Hf Hf O Hf Hf O O O O O O O O O Hf Hf Hf O O O O Hf Hf O O O Hf O O Hf O Hf Hf O Hf O O O O Hf O O O O Pm O O O O O Ta Ta O O O O Ta O Ta O O O Ta O Pm Ta O O O O", "tags": "00011100100010000111001100100010110000110000111000011111110011111011111012211122112222122111112111222211121111111112222122222211112121212212222211111111111111111111111111", "positions_angstrom": [[5.39, 8.342, 6.01], [2.246, 3.444, 6.094], [2.34, 6.485, 8.078], [2.652, 9.012, 11.492], [8.895, 5.852, 10.431], [6.011, 9.975, 12.601], [1.194, 2.421, 5.376], [0.856, 8.887, 6.592], [9.013, 4.406, 9.662], [4.861, 2.137, 6.709], [2.404, 6.354, 6.449], [0.125, 1.775, 7.702], [9.617, 8.613, 10.342], [1.341, 10.381, 6.155], [5.27, 7.155, 8.326], [6.27, 3.005, 6.72], [5.158, 4.375, 8.569], [4.008, 3.406, 10.776], [1.628, 1.274, 11.42], [6.235, 7.414, 13.173], [3.773, 2.955, 5.802], [7.704, 4.504, 8.604], [8.574, 10.233, 13.111], [3.974, 5.38, 12.637], [3.962, 6.274, 6.08], [1.108, 8.76, 8.19], [2.668, 8.201, 10.095], [6.443, 4.4, 7.573], [5.823, 9.786, 6.624], [7.312, 9.922, 6.035], [7.727, 10.405, 10.6], [1.628, 7.661, 5.854], [3.055, 5.653, 13.959], [7.084, 2.933, 11.293], [0.986, 2.712, 8.682], [5.941, 8.342, 9.181], [6.418, 5.698, 6.581], [5.719, 9.681, 8.253], [2.752, 0.115, 11.273], [8.651, 10.202, 19.4], [4.353, 1.982, 8.26], [0.433, 1.247, 6.198], [5.031, 0.62, 6.15], [8.786, 10.09, 6.588], [10.001, 0.474, 13.374], [5.484, 8.318, 10.692], [3.816, 8.567, 12.558], [1.553, 7.498, 9.092], [9.752, 8.802, 6.325], [9.444, 0.815, 5.736], [1.853, 4.984, 5.759], [4.601, 3.947, 12.222], [9.842, 7.091, 10.902], [5.423, 8.478, 12.31], [0.177, 0.703, 11.909], [2.011, 2.313, 12.591], [7.368, 0.183, 12.151], [6.228, 2.394, 10.029], [0.121, 3.906, 9.329], [8.699, 10.322, 8.203], [7.542, 8.156, 9.122], [6.232, 4.133, 12.016], [4.416, 2.939, 13.509], [0.671, 6.643, 10.101], [1.557, 1.9, 9.936], [2.088, 3.343, 7.693], [1.195, 2.879, 15.942], [8.461, 9.423, 9.539], [4.848, 3.019, 9.422], [8.552, 3.333, 10.797], [7.185, 1.777, 12.422], [5.295, 6.881, 6.724], [7.16, 7.25, 16.56], [7.746, 0.542, 24.619], [7.418, 9.292, 22.806], [4.951, 2.066, 20.497], [10.435, 9.121, 16.695], [10.034, 5.71, 19.373], [10.187, 0.546, 24.568], [4.89, 9.298, 22.61], [6.406, 4.9, 15.613], [2.113, 0.519, 19.211], [1.056, 4.041, 23.095], [2.496, 4.04, 24.621], [4.937, 7.546, 24.568], [8.892, 5.792, 24.195], [1.11, 4.06, 20.971], [7.746, 4.041, 24.624], [2.169, 2.291, 22.807], [10.283, 9.087, 20.307], [2.567, 3.312, 17.661], [4.113, 2.828, 18.851], [10.253, 2.604, 20.492], [1.722, 8.613, 15.766], [2.496, 0.54, 24.621], [2.05, 6.873, 13.768], [3.912, 5.944, 15.289], [0.934, 7.522, 20.927], [7.418, 2.293, 22.808], [3.641, 5.791, 24.196], [3.642, 9.29, 24.195], [6.306, 4.043, 23.096], [5.418, 10.492, 15.59], [1.597, 5.766, 19.997], [3.401, 9.774, 15.895], [2.168, 9.292, 22.807], [3.457, 6.205, 20.273], [9.648, 7.91, 18.03], [10.311, 0.567, 17.164], [8.319, 2.347, 16.265], [1.287, 2.314, 18.906], [7.42, 5.802, 19.296], [0.552, 0.551, 20.812], [8.648, 7.96, 20.749], [7.036, 9.23, 20.354], [1.055, 0.542, 23.096], [8.892, 2.292, 24.196], [10.187, 4.047, 24.565], [10.141, 2.299, 22.611], [4.828, 8.227, 16.359], [7.747, 7.541, 24.62], [1.056, 7.542, 23.093], [8.892, 9.291, 24.195], [2.496, 7.54, 24.619], [10.14, 9.301, 22.609], [10.14, 5.8, 22.61], [8.74, 5.772, 20.863], [9.499, 4.816, 16.661], [3.473, 0.768, 20.574], [5.33, 5.802, 20.194], [2.168, 5.79, 22.806], [8.728, 6.211, 17.811], [6.306, 7.542, 23.095], [1.063, 9.354, 18.738], [6.305, 0.541, 23.094], [8.308, 9.705, 16.447], [7.419, 5.791, 22.809], [10.187, 7.547, 24.566], [5.796, 3.98, 20.923], [3.641, 2.291, 24.197], [4.891, 2.297, 22.612], [4.936, 4.046, 24.568], [4.937, 0.543, 24.567], [4.89, 5.8, 22.611], [7.99, 6.276, 14.122], [9.811, 7.538, 15.202], [9.826, 7.122, 12.549], [8.985, 2.389, 18.959], [9.167, 4.314, 14.075], [5.032, 5.702, 18.114], [5.383, 6.272, 16.436], [8.589, 1.009, 17.812], [8.824, 3.871, 21.1], [2.018, 5.069, 18.182], [6.133, 7.49, 20.996], [1.24, 8.78, 12.227], [6.473, 9.396, 16.811], [2.09, 4.41, 14.17], [0.623, 8.031, 13.88], [9.967, 1.834, 14.188], [3.776, 2.949, 16.002], [3.107, 0.297, 17.491], [9.788, 3.316, 15.466], [6.318, 0.587, 20.895], [5.953, 2.379, 15.557], [2.582, 2.546, 14.419], [6.187, 8.931, 18.613], [2.812, 0.675, 14.628], [0.192, 9.893, 14.376], [6.662, 0.794, 17.616]]}, "structure_after_r2SCAN": {"cell_angstrom": [10.5, 10.5, 30.0], "elements": "O Si O Si O O O Si Si Si Si O O O O O O O Si O O O O O O O O Si Si O O O Si Si Si Si O O O O O Si O Si Si O O Si O O O Si Si Si O O Si O O O O O O O O O O Si Si O O Si O O O Hf Hf O O O O Hf Hf O O Hf O O O Hf Hf O Hf O O O O O O Hf Hf Hf O Hf Hf O O O O O O O O O Hf Hf Hf O O O O Hf Hf O O O Hf O O Hf O Hf Hf O Hf O O O O Hf O O O O Pm O O O O O Ta Ta O O O O Ta O Ta O O O Ta O Pm Ta O O O O", "tags": "00011100100010000111001100100010110000110000111000011111110011111011111012211122112222122111112111222211121111111112222122222211112121212212222211111111111111111111111111", "positions_angstrom": [[5.39, 8.342, 6.01], [2.246, 3.444, 6.094], [2.34, 6.485, 8.078], [2.668, 8.939, 11.484], [8.863, 5.833, 10.39], [5.977, 9.923, 12.564], [1.194, 2.421, 5.376], [0.856, 8.887, 6.592], [9.009, 4.381, 9.653], [4.861, 2.137, 6.709], [2.404, 6.354, 6.449], [0.125, 1.775, 7.702], [9.57, 8.62, 10.352], [1.341, 10.381, 6.155], [5.27, 7.155, 8.326], [6.27, 3.005, 6.72], [5.158, 4.375, 8.569], [3.986, 3.343, 10.718], [1.653, 1.171, 11.308], [6.25, 7.356, 13.176], [3.773, 2.955, 5.802], [7.704, 4.504, 8.604], [8.535, 10.227, 12.997], [3.932, 5.314, 12.514], [3.962, 6.274, 6.08], [1.108, 8.76, 8.19], [2.702, 8.126, 10.092], [6.443, 4.4, 7.573], [5.823, 9.786, 6.624], [7.312, 9.922, 6.035], [7.651, 10.414, 10.538], [1.628, 7.661, 5.854], [2.924, 5.522, 13.771], [7.077, 2.918, 11.259], [0.986, 2.712, 8.682], [5.941, 8.342, 9.181], [6.418, 5.698, 6.581], [5.719, 9.681, 8.253], [2.796, 0.027, 11.207], [8.504, 10.168, 19.095], [4.353, 1.982, 8.26], [0.433, 1.247, 6.198], [5.031, 0.62, 6.15], [8.786, 10.09, 6.588], [10.004, 0.383, 13.204], [5.489, 8.257, 10.693], [3.814, 8.498, 12.584], [1.553, 7.498, 9.092], [9.752, 8.802, 6.325], [9.444, 0.815, 5.736], [1.853, 4.984, 5.759], [4.583, 3.888, 12.141], [9.784, 7.08, 10.86], [5.427, 8.407, 12.31], [0.198, 0.567, 11.746], [2.007, 2.255, 12.422], [7.299, 0.169, 12.089], [6.248, 2.38, 9.981], [0.121, 3.906, 9.329], [8.699, 10.322, 8.203], [7.538, 8.149, 9.093], [6.207, 4.115, 11.952], [4.372, 2.857, 13.398], [0.629, 6.663, 10.078], [1.598, 1.825, 9.846], [2.088, 3.343, 7.693], [1.096, 2.838, 15.748], [8.436, 9.425, 9.523], [4.862, 3.006, 9.397], [8.556, 3.298, 10.782], [7.099, 1.757, 12.4], [5.295, 6.881, 6.724], [7.098, 7.134, 16.249], [7.594, 0.432, 24.26], [7.266, 9.182, 22.446], [4.845, 1.963, 20.164], [10.379, 9.07, 16.496], [9.914, 5.642, 19.062], [10.035, 0.437, 24.209], [4.737, 9.189, 22.25], [6.302, 4.781, 15.262], [2.03, 0.421, 18.894], [0.904, 3.932, 22.735], [2.343, 3.931, 24.262], [4.784, 7.437, 24.208], [8.74, 5.682, 23.835], [0.993, 3.95, 20.622], [7.594, 3.932, 24.264], [2.017, 2.182, 22.447], [10.138, 8.971, 19.919], [2.44, 3.299, 17.405], [3.964, 2.798, 18.6], [10.145, 2.496, 20.134], [1.662, 8.468, 15.528], [2.344, 0.431, 24.261], [1.933, 6.727, 13.513], [3.722, 5.802, 15.137], [0.808, 7.446, 20.585], [7.266, 2.184, 22.448], [3.488, 5.682, 23.836], [3.489, 9.181, 23.835], [6.154, 3.934, 22.736], [5.311, 10.443, 15.272], [1.476, 5.693, 19.71], [3.345, 9.654, 15.582], [2.016, 9.182, 22.447], [3.346, 6.126, 19.902], [9.501, 7.934, 17.882], [10.206, 0.516, 16.9], [8.2, 2.254, 15.893], [1.2, 2.217, 18.59], [7.305, 5.732, 18.938], [0.438, 0.439, 20.452], [8.509, 7.855, 20.42], [6.911, 9.122, 20.025], [0.903, 0.432, 22.736], [8.74, 2.183, 23.837], [10.035, 3.938, 24.206], [9.989, 2.189, 22.251], [4.786, 8.122, 15.99], [7.595, 7.432, 24.261], [0.904, 7.432, 22.733], [8.739, 9.182, 23.836], [2.344, 7.431, 24.259], [9.988, 9.192, 22.25], [9.987, 5.691, 22.25], [8.583, 5.657, 20.535], [9.292, 4.801, 16.288], [3.378, 0.659, 20.257], [5.207, 5.691, 19.843], [2.016, 5.681, 22.447], [8.652, 6.198, 17.528], [6.153, 7.432, 22.735], [0.989, 9.254, 18.392], [6.153, 0.432, 22.735], [8.219, 9.634, 16.186], [7.266, 5.682, 22.449], [10.035, 7.437, 24.206], [5.705, 3.881, 20.586], [3.489, 2.181, 23.837], [4.739, 2.188, 22.253], [4.784, 3.936, 24.208], [4.785, 0.434, 24.207], [4.737, 5.691, 22.252], [7.998, 6.181, 14.076], [9.746, 7.417, 15.118], [9.711, 7.088, 12.499], [8.886, 2.355, 18.581], [9.037, 4.202, 13.749], [4.941, 5.562, 17.774], [5.3, 6.153, 16.108], [8.462, 0.941, 17.497], [8.714, 3.764, 20.743], [1.845, 5.049, 17.874], [5.992, 7.381, 20.634], [1.229, 8.732, 12.171], [6.376, 9.33, 16.482], [1.951, 4.286, 13.934], [0.572, 7.929, 13.784], [10.059, 1.785, 13.942], [3.699, 2.804, 15.812], [3.075, 0.101, 17.217], [9.676, 3.257, 15.162], [6.199, 0.475, 20.554], [5.862, 2.301, 15.275], [2.485, 2.441, 14.272], [6.079, 8.855, 18.265], [2.64, 0.556, 14.391], [0.081, 9.79, 14.264], [6.531, 0.75, 17.274]]}, "notes_on_the_results": {"known_limit": "Where our DFT code holds a lanthanide's 4f shell in the core, it uses pslibrary's PAW files with an added f projector. That projector was set by agreement with VASP, so a repeat in VASP isn't wholly independent. "}, "run_times": ["melt and quench of 2 cells with the learned potential PET-MAD, 64 runs (170 atoms): 2,063 to 6,745 s each on 4 vCPUs (AMD EPYC, Intel Xeon).", "r²SCAN relaxation in our DFT code, 128 runs (170 atoms): 132 to 729 s each on 16 vCPUs (AMD EPYC, Intel Xeon).", "HSE06 single point in our DFT code, 4 runs (170 atoms): 686 to 1,830 s each on 16 vCPUs (AMD EPYC, Intel Xeon)."]}